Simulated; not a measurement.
{"formula": "MgIn2VF6", "space_group": "Fm-3m", "property": "band gap", "method": {"name": "HSE06, without phonons or spin–orbit coupling", "program": "dft", "known_error": "In our tests on 44 magnetic insulators of 3d metals, HSE06 missed the measured gap, mostly an edge of absorption, by 0.7 eV on average, and was usually too wide."}, "notes": ["Excitations within a partly filled d shell can absorb light far below this gap.", "HSE06 with spin–orbit coupling isn't set up here for magnets.", "Spin–orbit coupling, which is left out, may change this gap.", "The remaining notes are on the crystal's structure and ground state.", "r²SCAN+U can choose the wrong magnetic order, or give one to a crystal that really has none."], "caution": "The crystal's structure or ground state is in some doubt; see the notes after the results.", "structure": {"cell": {"a": 8.254}, "sites": [["Mg", "4a", 0, 0, 0], ["In", "8c", 0.25, 0.25, 0.25], ["V", "4b", 0.5, 0.5, 0.5], ["F", "24e", 0.244, 0, 0]], "relaxed_in": "r²SCAN+U (U = 1 eV on V)", "starting_structure": "a calculated one from the Alexandria database"}, "values": {"band_gap_eV": 2.61, "gap_type": "direct", "valence_top_at": "X", "conduction_bottom_at": "X", "least_direct_gap_eV": 2.61, "band_gap_with_spin_orbit_eV": null, "sizes_of_the_largest_moments_within_atomic_spheres_μB": {"V": 2.3}}, "ground_state": {"method": "r²SCAN+U", "program": "dft", "energy_above_hull_meV_per_atom": 76, "band_gap_eV": 1.76, "magnetic_order": "ferromagnetic", "kind_of_order_is_decided_in_this_method": false}, "notes_on_the_results": {"notes": ["Both edges belong to the majority spin.", "The remaining notes are on the crystal's structure and ground state.", "The magnetic order is undecided, since the lowest states are too close to rank with confidence.", "The gap depends on the order: in r²SCAN+U and on the same k-points, another state, with opposed spins and no net moment, has a gap that is 0.07 eV wider."]}, "run_times": {"this_property": ["HSE06 single point (10 atoms, 4×4×4 k-mesh, spin-polarised): 13 s on 16 vCPUs (AMD EPYC)."]}}